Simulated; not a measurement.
{"step": "SiCl3CH3* → CH3* + SiCl3*", "face": "Ni(111)", "about": "Part of a network of reactions for the thermal atomic layer deposition of Ni on itself. The slab was cut from the crystal at rev-vdW-DF2's lattice (a = 3.497 Å), and is 6.1 Å thick, with its lowest 50% of atoms held. It's a magnet in rev-vdW-DF2, with up to 0.7 μB on an atom, and the learned potentials that proposed its structures take no spin. In rev-vdW-DF2's tests of this slab with Cl, CO and an adatom, a finer k-mesh than the energies' moved an energy of adsorption by up to 0.01 eV (0.8%), a wider cell (where the site was the same) by 0.007 eV (0.4%), and more held layers by 0.01 eV (0.6%), where the percentages are of those energies' mean size. r²SCAN+rVV10 makes the clean slab a stronger magnet than rev-vdW-DF2 does (0.81 μB an atom against 0.65), and can stand apart on it: counted from CH₄ and H₂, it puts a C atom 0.48 eV higher, against at most 0.13 on the pure metals without spin.", "method": "Plane-wave PAW DFT in our DFT code. rev-vdW-DF2 made the structures and vibrations, from starts that learned potentials proposed, and r²SCAN+rVV10, optB88-vdW and RPBE are single points on those structures. optB88-vdW is close kin to rev-vdW-DF2, so their agreement shows little, and RPBE has no dispersion, so it binds large fragments too weakly. A star marks what is adsorbed. Each fragment is alone in its cell on a clean face, where a film that grows is crowded and rough. Energies are electronic, with no zero-point energy unless they say so. The slab is Ni64, with its lowest 32 atoms held, in a cell of 0.85 nm² by 25 Å, with a dipole correction. Its k-mesh is 2×2 shifted for structures and 3×3 shifted for energies, which are extrapolated from a Gaussian smearing of 0.2 eV. Each energy had a search for lower electronic states. rev-vdW-DF2's also tested for a magnet, and the other methods have spin only where it found one. Wavenumbers are with the slab held still, so by the reduced mass the stretch of a bond to one of its atoms is too low, by up to about half where that atom is much the lighter. Reactants and products are each at their lowest found, and apart, from runs that aren't among those timed here. For a metal complex that any cycle doses, a whole silane, H2, O2, O3 and N2O, that is only among the forms in which it lands from the gas. Free molecules and solids were relaxed in rev-vdW-DF2 too, in cells and meshes of their own, and each method has one cutoff for them and the slab. Atoms count as bonded within 1.22 times the sum of their covalent radii plus 0.1 Å, and hollows of different stacking aren't told apart.", "search": "The learned potential PET-MAD began 36 scans and 80 guesses with the bonds half made, and refined the lowest. Another learned potential climbed from 32 copies of the lowest tops. DFT tried 2 of the lowest paths, and a lower one may exist. Moves between sites and conformers are taken to be faster than the step. One calculator jumped between all these structures, which is the likely cause of any warning on its trajectory's energy.", "known_errors": ["Against 15 barriers of small molecules on Ru, Rh, Ir and NiAl, derived from measurements (three are those of functionals that match molecular beams, one of them RPBE), the mean absolute error was 0.41 eV (46% of the mean size) in rev-vdW-DF2, 0.50 (55%) in r²SCAN+rVV10, 0.35 (39%) in optB88-vdW and 0.16 (18%) in RPBE. On average rev-vdW-DF2 put the 7 from the gas 0.56 eV (77%) too low, the 5 splittings on the surface 0.29 eV (31%) too low and the 3 recombinations 0.28 eV (22%) too high. In rev-vdW-DF2, 29 differences between them of over 0.2 eV (0.87 on average) were 58% off, and 86% had the right sign. So rev-vdW-DF2 missed our pass mark (0.2 eV and 25%, with differences under 50% off and 85% right in sign). RPBE met it. Trends between faces are barely tested. No measured case had a halogen, a precursor or a large ligand, or was on Mo or a silicide.", "A random 162 steps were searched again on PET-MAD alone, about three times as hard and from another seed. In rev-vdW-DF2 its top was over 0.1 eV lower (about 14% of a typical barrier) in 24, and that much higher in 11. Only 10 of the lower ones were converged saddles that lead to the products, and those were at most 0.5 eV lower.", "As a test of the program alone, VASP made r²SCAN+rVV10 single points on the same structures for 1099 steps of smaller fragments without spin. Its barriers differed from our DFT code's by a mean 0.004 eV (0.6% of their mean size), and by at most 0.03."], "outcome": "On the lowest proposed path DFT couldn't converge this step's saddle, so the barrier is only an estimate, which may be too high or too low. The top is no stationary point: DFT relaxed it with its reacting coordinates held where PET-MAD's path was highest, and with springs on any other bond within the adsorbate that was about to part. Its distances from the slab were held too, as a first relaxation slid away from that point or was otherwise unsound. ", "reaction_energy_eV": {"rev-vdW-DF2": -0.67, "r²SCAN+rVV10": -0.77, "optB88-vdW": -0.45, "RPBE": 0.15, "range": "0.92 eV, 180% of their mean size (0.32 eV without RPBE)", "signs": "differ, but only by RPBE's"}, "in_rev-vdW-DF2": {"apart": {"SiCl3CH3*": "no bond to the slab", "CH3*": "C to 3 Ni", "SiCl3*": "Si to 3 Ni; Cl to 1 Ni (×2)"}, "at_the_top": {"bonds_to_the_slab_Å": {"Cl7–Ni(s)": [2.47], "Cl8–Ni(s)": [2.3]}, "own_bonds_Å": {"C1–H2": 1.1, "C1–H3": 1.1, "C1–H4": 1.1, "C1–Si5": 1.89, "Si5–Cl6": 2.04, "Si5–Cl7": 2.07, "Si5–Cl8": 2.08}, "bader_charge_e": -0.01, "bader_charges_e": {"C1": -0.71, "H2": 0.04, "H3": 0.04, "H4": 0.04, "Si5": 2.77, "Cl6": -0.74, "Cl7": -0.73, "Cl8": -0.72}, "work_function_eV": {"clean": 5.33, "with_it": 3.67}, "d_band_centre_of_the_bonded_atoms_when_clean_eV": -1.46, "moment_of_the_cell_μB": {"clean": 41.45, "with_it": 41.04}, "largest_move_of_a_slab_atom_Å": 0.16, "wavenumbers_cm-1": "32 36 42 56 76 112 139 155 165 189 206 219 394 511 542 674 784 789 1230 1401 1403 2955 3042 3044", "structure_Å": "C1 0.00 0.00 5.09; H2 0.94 -0.42 5.47; H3 0.00 1.09 5.24; H4 -0.85 -0.45 5.63; Si5 -0.14 -0.35 3.24; Cl6 -0.11 -2.36 2.84; Cl7 -1.87 0.51 2.52; Cl8 1.52 0.58 2.39; Ni(s) -1.52 0.38 0.08; Ni(s) 1.00 0.38 0.16"}}, "notes": ["SiCl3CH3* is taken as it lands from the gas, with no full bond from its Si to the slab. A form with one may be much lower, and may be the one in which it lands on another face.", "Past the top further bonds part, to give CH3* + SiCl* + 2 Cl*, so the path doesn't end at the equation's products, and any backward rate follows only from detailed balance.", "In RPBE the reactant lies above the free molecule at this structure, so that method's rates here mean little."], "run_times": ["a search for a fragment's poses with the learned potential PET-MAD (72 atoms): 569 s on 16 vCPUs (AMD EPYC).", "a search for a step's saddles with the learned potential PET-MAD (72 atoms): 3,842 s on 16 vCPUs (Intel Xeon).", "rev-vdW-DF2 search for a saddle and its ends in our DFT code, with the learned potential PET-MAD choosing the steps (72 atoms): 8,799 s on 16 vCPUs (Intel Xeon).", "rev-vdW-DF2 relaxation of a slab in our DFT code (64 atoms): 78 s on 16 vCPUs (AMD EPYC).", "rev-vdW-DF2 single point on a slab in our DFT code, with a search for lower electronic states, 3 runs (64 to 72 atoms): 123 to 344 s each on 16 vCPUs (AMD EPYC, Intel Xeon).", "r²SCAN+rVV10 single point on a slab in our DFT code, with a search for lower electronic states, 2 runs (64 to 72 atoms): 556 to 859 s each on 16 vCPUs (AMD EPYC).", "optB88-vdW single point on a slab in our DFT code, with a search for lower electronic states, 2 runs (64 to 72 atoms): 427 to 463 s each on 16 vCPUs (AMD EPYC, Intel Xeon).", "RPBE single point on a slab in our DFT code, with a search for lower electronic states, 2 runs (64 to 72 atoms): 187 to 835 s each on 16 vCPUs (Intel Xeon).", "searches for saddles and their ends with a learned potential, and not DFT (72 atoms): 30 s on one shared H100.", "rev-vdW-DF2 relaxation of a held top in our DFT code, with the learned potential PET-MAD choosing the steps (72 atoms): 300 s on 16 vCPUs (Intel Xeon).", "rev-vdW-DF2 force constants of an adsorbate by finite differences in our DFT code, 2 runs (72 atoms): 533 to 558 s each on 16 vCPUs (AMD EPYC)."]}